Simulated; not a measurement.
{"formula": "BaNiO2", "space_group": "Cmcm", "property": "quasiparticle band gap", "method": {"name": "G₀W₀ from r²SCAN with the DFT code's correction for the incomplete basis, without phonons or spin–orbit coupling, but for the values that name the coupling", "program": "The DFT code, with the basis correction from", "known_error": "In our tests on 9 compounds of Fe, Co or Ni, G₀W₀ from r²SCAN with the basis correction and the self-energy's diagonal alone missed 9 measured band gaps by 0.3 eV on average (by 35% in the median) and by 0.4 at worst, and was too wide in 8 and too narrow in 1. Spin–orbit coupling was included in 7 of those tests."}, "notes": ["If the gap lies between d levels of Ni, it is among the least sure in GW, and can change by over 0.5 eV with the functional that GW starts from.", "For the gap with spin–orbit coupling, each band edge is moved as the coupling moves it in r²SCAN.", "Excitons absorb light below this gap: by some tens of meV in a covalent semiconductor, by up to several tenths of an eV in an oxide, and by 1 to 4 eV where molecular ions or separate groups, such as NO₂⁻ or VO₄³⁻, hold them.", "Coordinates of k are in the reciprocal axes of the conventional cell."], "structure": {"cell": {"a": 5.73, "b": 9.23, "c": 4.749}, "sites": [["Ba", "4c", 0, 0.3456, 0.25], ["Ni", "4a", 0, 0, 0], ["O", "8g", 0.2196, 0.0804, 0.25]], "relaxed_in": "r²SCAN+U (U = 2.4 eV on Ni)", "starting_structure": "a calculated one from the Materials Project"}, "values": {"band_gap_eV": 1.99, "gap_type": "direct, or nearly so", "valence_top_at": "Γ", "conduction_bottom_at": "Γ", "least_direct_gap_eV": 1.99, "numerical_error_eV": 0.25, "quasiparticle_weight_at_valence_top": 0.67, "quasiparticle_weight_at_conduction_bottom": 0.69, "gap_between_the_same_states_in_r²SCAN_eV": 0.8, "gap_between_the_same_states_with_bare_exchange_eV": 13.4, "band_gap_with_spin_orbit_eV": 1.99, "least_direct_gap_with_spin_orbit_eV": 1.99}, "ground_state": {"method": "r²SCAN+U", "program": "dft", "energy_above_hull_meV_per_atom": 22, "band_gap_eV": 1.71, "magnetic_order": "none"}, "notes_on_the_results": {"notes": ["G₀W₀ starts from r²SCAN without the U, whose gap on this structure is 0.80 eV.", "Other k-points, in another valley or along a flat band, lie so near an edge in energy that whether the gap is direct is too close to tell. Taken at face value, the valence band is 0.04 eV lower at a point near k = (0, 0.5, 0) than at Γ, and the conduction band is 0.06 eV higher at a point near k = (0.5, 0.5, 0.29) than at Γ.", "On 64 k-points, with the screening and the empty bands cut off at 100 eV, G₀W₀'s gap is an unconverged 1.94 eV between the final edge states. Extrapolating the mesh, from 32 and 64 points, changes that by 0.00 eV. The DFT code's own correction for the incomplete basis, taken from two further runs on that finer mesh, one without it and one with it and with the program's own choice of bands and screening cutoff, changes it by +0.05 eV. The numerical error is about ±0.25 eV, mostly from the basis. The basis's share of that error isn't measured for this crystal, but is taken as 40% of the correction, and at least 0.25 eV.", "G₀W₀ more than doubles r²SCAN's gap, so it depends more than usual on that start. In our tests on 14 such crystals (with an extrapolated basis), a start from HSE06 gave 0.1 to 1.3 eV more, with a median of 0.45.", "The compact d levels of Ni converge very slowly with the basis in GW, so where they form a band edge, the gap rests on the DFT code's correction for that basis, and may be off by a few tenths of an eV.", "Spin–orbit coupling changes r²SCAN's gap by under 0.02 eV.", "As is usual, this G₀W₀ takes only the self-energy's diagonal, and linearises the quasiparticle equation. The weights Z are from the runs without the basis correction.", "The DFT code gives the quasiparticle levels and their correction for the basis, and our own scripts extrapolate them in k-points and interpolate them onto a denser mesh of k-points."]}, "run_times": {"this_property": ["G₀W₀@r²SCAN quasiparticle energies with their ground state, 2 runs (8 atoms, 325 bands, 100 eV screening cutoff): 20 s (32 k-points) and 33 s (64 k-points) on 4 vCPUs (Intel Xeon).", "r²SCAN+U single point with band energies (8 atoms, 300 k-points, bands at 13 k-points): 14 s on 4 vCPUs (Intel Xeon).", "G₀W₀@r²SCAN quasiparticle energies without the basis correction, with their ground state (8 atoms, 64 k-points, 325 bands, 100 eV screening cutoff): 32 s on 4 vCPUs (Intel Xeon).", "G₀W₀@r²SCAN quasiparticle energies with the basis correction, with their ground state (8 atoms, 64 k-points, 219 bands, 100 eV screening cutoff): 36 s on 4 vCPUs (Intel Xeon).", "r²SCAN single point, 2 runs (8 atoms): 6 s (300 k-points) and 7 s (72 k-points) on 4 vCPUs.", "r²SCAN single point with band energies, 2 runs (8 atoms, 216 k-points): 7 s (bands at 4 k-points) and 18 s (bands at 173 k-points) on 4 vCPUs (Intel Xeon 6975P-C).", "r²SCAN+SOC single point with band energies (8 atoms, 120 k-points, with a search for the band edges over many further k-points): 11 s on 16 vCPUs (AMD EPYC).", "Together these used 14 vCPU-minutes."]}}